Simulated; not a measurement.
{"formula": "Mg3BiSb", "space_group": "P3m1", "property": "infrared spectrum", "method": {"name": "r²SCAN+rVV10, from the harmonic vibrations at Γ and the Born charges, with the response to a field in r²SCAN", "program": "dft", "known_error": "In our tests of r²SCAN on 200 measured infrared and Raman lines of 41 crystals, half of the frequencies were within 1.6% and nine in ten within 7%, soft ones worst, but no intensity was compared with a measurement."}, "notes": ["By symmetry, the optical modes are 4A1 + 4E, seen in both Raman and infrared spectra.", "Only a few kinds of bond are examined in naming a mode's motion, so it may also stretch others.", "The lines are at their harmonic, transverse frequencies. Stability away from Γ wasn't calculated. Intensities are areas, averaged over directions and for a mole of the formula as it's written. A relative one has the largest as 100. Brackets give the direction of the field that is absorbed. Only the main shares of the kinetic energy are given.", "The remaining notes are on the crystal's structure and ground state.", "The ground state's two gaps alone don't show whether spin–orbit coupling has inverted the bands.", "Without spin–orbit coupling, the gap in r²SCAN+rVV10 of a compound of Pb, Bi or Po can be far wider than the real one, as it is in PbTe and Bi₂Te₃.", "With spin–orbit coupling a gap in r²SCAN+rVV10 is usually too narrow, unless the bands are inverted, so it needn't be nearer the real one than the gap without."], "caution": "Some of these results are doubtful; see the notes after them.", "structure": {"cell": {"a": 4.599, "c": 7.295}, "sites": [["Mg", "1a", 0, 0, 0], ["Mg", "1b", "1/3", "2/3", 0.2624], ["Mg", "1c", "2/3", "1/3", 0.6403], ["Bi", "1a", 0, 0, 0.412], ["Sb", "1b", "1/3", "2/3", 0.8627]], "relaxed_in": "r²SCAN+rVV10", "starting_structure": "a calculated one from the Materials Project"}, "values": {"infrared_active_lines": 8, "strongest_line_cm-1": 124, "its_intensity_km_per_mol": 910, "total_intensity_km_per_mol": 2409, "highest_polar_longitudinal_frequency_cm-1": 250, "lines": [{"frequency_cm-1": 68, "symmetry": "E (⊥ c)", "relative_intensity": 0, "raman_active": true, "kinetic_energy": "Sb 54%, Bi 39%"}, {"frequency_cm-1": 104, "symmetry": "A1 (∥ c)", "relative_intensity": 0, "raman_active": true, "kinetic_energy": "Sb 52%, Bi 44%"}, {"frequency_cm-1": 124, "symmetry": "E (⊥ c)", "relative_intensity": 100, "raman_active": true, "kinetic_energy": "Mg 94%", "motion": "stretches Mg–Bi and Mg–Sb"}, {"frequency_cm-1": 142, "symmetry": "A1 (∥ c)", "relative_intensity": 86, "raman_active": true, "kinetic_energy": "Mg 82%", "motion": "stretches Mg–Sb and Mg–Bi"}, {"frequency_cm-1": 216, "symmetry": "E (⊥ c)", "relative_intensity": 75, "raman_active": true, "kinetic_energy": "Mg 88%", "motion": "stretches Mg–Bi and Mg–Sb"}, {"frequency_cm-1": 218, "symmetry": "A1 (∥ c)", "relative_intensity": 0, "raman_active": true, "kinetic_energy": "Mg 99%"}, {"frequency_cm-1": 238, "symmetry": "E (⊥ c)", "relative_intensity": 2, "raman_active": true, "kinetic_energy": "Mg 93%", "motion": "stretches Mg–Sb"}, {"frequency_cm-1": 249, "symmetry": "A1 (∥ c)", "relative_intensity": 2, "raman_active": true, "kinetic_energy": "Mg 97%", "motion": "stretches Mg–Sb and Mg–Bi"}]}, "ground_state": {"method": "r²SCAN+rVV10", "program": "dft", "energy_above_hull_meV_per_atom": 6, "magnetic_order": "none"}, "notes_on_the_results": {"notes": ["The second strongest line, at 142 cm⁻¹, is 86% as strong as the strongest, so a small error could make them change places.", "The Born charges, as means over directions and each element's atoms, are 2.24 for Mg, −3.23 for Bi and −3.49 for Sb. A line's dipole needn't follow from the mean Born charges, since their principal values run from 1.65 to 3.17 for Mg.", "Spin–orbit coupling more than halves the gap in r²SCAN+rVV10, so these values, which leave it out, may be far off."]}, "run_times": {"this_property": ["r²SCAN+rVV10 finite-difference Γ-point phonons with their ground state (5 atoms, 240 k-points): 82 s on 4 vCPUs (Intel Xeon Platinum 8488C).", "r²SCAN DFPT permittivity and Born charges with their ground state (5 atoms, 240 k-points, further k-points of its own for the field's response): 1.7 min on 4 vCPUs (Intel Xeon 6975P-C).", "Together these used 12 vCPU-minutes."]}}